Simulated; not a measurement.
{"formula": "CeRu3Si2", "space_group": "P6/mmm", "property": "orbital make-up of the electronic states", "method": {"name": "r²SCAN, with Löwdin's projections of the states", "program": "our DFT code", "known_error": "In our tests on 61 crystals, our DFT code and VASP agreed within 0.05 eV on a centre and 1 point on a share nine times in ten, but another choice of orbitals often changes a share by 10 to 60% of itself, and typically moves a centre by 0.1 eV, or by 0.3 for an early metal's d and 0.7 for a metal's p."}, "notes": ["Our DFT code projects the states on free atoms' orbitals, made orthogonal by Löwdin's method, and our own script averages over energy, so counts and shares are approximate.", "A shell's centre is the mean energy of the middle 80% of its filled states, over all its element's atoms, and its marks are the means around their 10% and 90% points. Its count includes its share of the bonds, so a formally empty shell has one too.", "Energies are from the Fermi level, and states are counted down to −12 eV, or −17 for Ce 5d and Si 3p. A shell may have gaps between its marks, so its centre is a mean and needn't be a level. Weight in a distant band can pull a mark far out, and the centre too.", "Densities of states are of both spins, and are converged to about 5%, except beside narrow peaks and in dips. Those at the Fermi level are averaged over about 0.1 eV, so beside a steep edge they take in its tail.", "The rest of the states lies in shells that aren't named, such as most elements' outer s, or in no orbital, as between the atoms. Most metals' empty p shells aren't projected on, so their neighbours' counts and shares take in part of that weight.", "The d shell of Ce is wide enough to take in part of the neighbours' states, so its weight in the filled states and at the Fermi level can be too high.", "These states are calculated without spin–orbit coupling, which would split Ce 4f.", "The remaining notes are on the crystal's structure and ground state.", "r²SCAN leaves the 4f electron of trivalent Ce at the Fermi level, which can make an insulator a metal. A partly filled 4f shell has several states in r²SCAN, and a calculation can end in one that is up to 0.1 eV per atom above the lowest.", "r²SCAN can give a metal moments that are too large, or that the real one lacks, and can choose the wrong order."], "caution": "The crystal's structure or ground state is in some doubt; see the notes after the results.", "values": {"filled_shells": {"Ce 5d": {"electrons_per_atom": 2.2, "centre_eV": -2.26, "lower_mark_eV": -6.3, "upper_mark_eV": -0.5}, "Ce 4f": {"electrons_per_atom": 1.1, "centre_eV": -0.49, "lower_mark_eV": -2.1, "upper_mark_eV": 0.0}, "Ru 4d": {"electrons_per_atom": 7.5, "centre_eV": -2.41, "lower_mark_eV": -5.3, "upper_mark_eV": -0.5}, "Si 3p": {"electrons_per_atom": 2.5, "centre_eV": -3.93, "lower_mark_eV": -5.9, "upper_mark_eV": -1.3}}, "states_at_the_fermi_level_per_eV_per_atom": 0.9, "mean_states_per_eV_per_atom_in_ranges_from_the_fermi_level": {"−1.5 to 0 eV": 1.2, "−0.3 to 0 eV": 1.05, "0 to 0.3 eV": 0.75, "0 to 1.5 eV": 1.7}, "shares_at_the_fermi_level_percent": {"Ce 4f": 39, "Ru 4d": 37, "Ce 5d": 11, "Si 3p": 7, "the rest": 6}, "states_at_the_fermi_level_per_eV_per_atom_of_its_element": {"Ce 5d": 0.59, "Ce 4f": 2.13, "Ru 4d": 0.66, "Si 3p": 0.19}}, "structure": {"cell": {"a": 5.696, "c": 3.469}, "sites": [["Ce", "1a", 0, 0, 0], ["Ru", "3g", 0.5, 0, 0.5], ["Si", "2c", "1/3", "2/3", 0]], "relaxed_in": "r²SCAN", "starting_structure": "a calculated one from the Materials Project"}, "ground_state": {"method": "r²SCAN", "program": "our DFT code", "energy_above_hull_meV_per_atom": 93, "magnetic_order": "ferromagnetic", "kind_of_order_is_decided_in_this_method": false}, "notes_on_the_results": {"notes": ["Within 1.5 eV of the Fermi level the density of states, per eV and atom and averaged over about 0.1 eV, is highest (3.15) at +1.30 eV. It stays above half of that from +0.98 to +1.48 eV. Within 1.5 eV of the Fermi level it is lowest (0.62) at +0.40 eV.", "The remaining notes are on the crystal's structure and ground state.", "The magnetic order is undecided, since the lowest states are too close to rank with confidence."]}, "run_times": {"this_property": ["Our DFT code, r²SCAN single point with density of states, 2 runs (6 atoms, 3,211-point k-mesh for the density of states, spin-polarised): 29 s (490 k-points) and 49 s (1,815 k-points) on 16 vCPUs (AMD EPYC)."]}}